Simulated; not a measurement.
{"formula": "NaLiMgGe", "space_group": "F-43m", "property": "Bader charges", "method": {"name": "r²SCAN, with Bader's analysis of the density", "program": "our DFT code", "known_error": "In our tests on over 100 crystals, our DFT code's and VASP's mean charges of an element differed by 0.01 e in the median, and by about 0.3 e at most, in perchlorates, where our DFT code's match a calculation with all the electrons."}, "notes": ["A Bader charge is not an oxidation state: in a salt it's usually smaller, and in an alloy it also counts how the atoms share the space.", "Our own script averages the atoms' charges, and gives any maximum of the density on a bond between two like atoms of a non-metal or metalloid to those atoms."], "caution": "The crystal's structure or ground state is in some doubt; see the notes after the results.", "structure": {"cell": {"a": 6.66}, "sites": [["Na", "4a", 0, 0, 0], ["Li", "4c", 0.25, 0.25, 0.25], ["Mg", "4d", 0.75, 0.75, 0.75], ["Ge", "4b", 0.5, 0.5, 0.5]], "relaxed_in": "r²SCAN", "starting_structure": "a calculated one from the Alexandria database"}, "values": {"mean_charges_e": {"Na": 0.76, "Li": 0.86, "Mg": 1.41, "Ge": -3.02}, "mean_basin_volumes_Å3": {"Na": 9.2, "Li": 4.0, "Mg": 8.6, "Ge": 52.0}}, "ground_state": {"method": "r²SCAN", "program": "our DFT code", "energy_above_hull_meV_per_atom": 51, "magnetic_order": "none"}, "notes_on_the_results": {"notes": ["The remaining notes are on the crystal's structure and ground state.", "In r²SCAN, a gap as narrow as this crystal's is often half the real one, or less."]}, "run_times": {"this_property": ["Our DFT code, r²SCAN single point with Bader charges (4 atoms, 8×8×8 k-mesh): 6 s on 4 vCPUs (Intel Xeon)."]}}